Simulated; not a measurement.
{"formula": "YInSe3", "space_group": "P3m1", "property": "large polarons", "method": {"name": "r²SCAN+rVV10, by Fröhlich's model and Feynman's solution of it, from the band masses, the Born charges and the vibrations at Γ, with the response to a field in r²SCAN", "program": "dft", "known_error": "In our tests on six simple semiconductors and halides, the electrons' coupling lay within 20% of the value that follows from measurements in five (listed by Devreese, arXiv:cond-mat/0004497) and was half of it in CuCl (whose measured phonon we took from memory), and holes, edges of d or f bands and compounds of Pb, Bi or Po weren't tested."}, "notes": ["Spin–orbit coupling is left out. Where an edge is made of the levels of In or Se, other than s levels, it can change that carrier's mass severalfold, and the other values change with the mass.", "Masses are in electron masses, at the polar phonons' energy from each band edge, and α is the Fröhlich coupling. The model leaves out short-range forces, which can trap a carrier whatever its α."], "caution": "Some of these results are doubtful; see the notes after them.", "values": {"electron_frohlich_coupling": null, "electron_polaron_binding_meV": null, "electron_polaron_mass_m_e": null, "hole_frohlich_coupling": null, "hole_polaron_binding_meV": null, "hole_polaron_mass_m_e": null, "mean_longitudinal_polar_phonon_meV": null}, "structure": {"cell": {"a": 4.145, "c": 9.659}, "sites": [["Y", "1a", 0, 0, 0], ["In", "1b", "1/3", "2/3", 0.4369], ["Se", "1a", 0, 0, 0.5527], ["Se", "1b", "1/3", "2/3", 0.1744], ["Se", "1c", "2/3", "1/3", 0.8544]], "relaxed_in": "r²SCAN+rVV10", "starting_structure": "a calculated one from the Alexandria database"}, "ground_state": {"method": "r²SCAN+rVV10", "program": "dft", "energy_above_hull_meV_per_atom": 29, "magnetic_order": "none"}, "notes_on_the_results": {"notes": ["A polar vibration is so soft that the coupling depends on small errors in the forces. The lowest polar one lies at 29 cm⁻¹, and its kinetic energy is 47% Se, 36% In and 17% Y. Adding (2.5 meV)² to the square of each vibration's energy changes the coupling by more than our limit of 8%.", "ε∞ is 6.90 and ε₀ is 12.0, and 1/ε∞ − 1/ε₀, as a mean over directions, is 0.0603. The longitudinal polar modes that screen most lie between 13 and 32 meV. Of all this, only ε∞ counts as a value.", "Electrons, at Γ: the conductivity mass is 0.19, and α uses ⟨√m⟩² = 0.19. Summed over the polar modes, α is 0.67, and with a mean phonon of 22 meV the length √(ħ/2mω) is 30.0 Å. The polaron is bound by 15.3 meV, and its mass is 0.21. None of these numbers for the electrons counts as a value, since they rest on that soft vibration.", "Holes, at Γ: the conductivity mass is 0.81, and α uses ⟨√m⟩² = 0.85, over 2 bands. Summed over the polar modes, α is 1.37, and with a mean phonon of 23 meV the length √(ħ/2mω) is 14.1 Å. The polaron is bound by 31.5 meV, and its mass is 1.1. With the band's anisotropy, the coupling is taken to add to the polaron's mass as α = 1.69 would in a round band. By direction and band, the masses run from about 0.25 to 2.6 or more, so one mass stands for them only roughly. None of these numbers for the holes counts as a value, since they rest on that soft vibration.", "With so narrow a calculated gap, ε∞ and a light band's mass can be far off, and the polarons' values with them.", "The remaining notes are on the crystal's structure and ground state.", "At its size, the gap in r²SCAN+rVV10 is typically 20 to 40% too narrow, by our tests, and can be under half the real one."]}, "run_times": {"this_property": ["r²SCAN+rVV10 finite-difference Γ-point phonons with their ground state (5 atoms, 243 k-points): 41 s on 16 vCPUs (Intel Xeon).", "r²SCAN DFPT permittivity and Born charges with their ground state (5 atoms, 243 k-points, 576-point k-mesh for the density and further k-points of its own for the field's response): 42 s on 16 vCPUs (AMD EPYC).", "r²SCAN+rVV10 single point with band energies (5 atoms, 72 k-points, bands at 56 k-points): 18 s on 4 vCPUs (Intel Xeon).", "Together these used 23 vCPU-minutes."]}}